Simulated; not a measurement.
{"formula": "WPd12Al3", "space_group": "P4/mmm", "property": "optical response and colour of a metal", "method": {"name": "r²SCAN", "program": "dft", "known_error": "In our tests on 21 metals, its reflectance near 633 nm missed the measured one by 4 percentage points in the median, but by 19 to 28 in copper, TiN and AuAl₂, and in an earlier test by 38 in VN."}, "notes": ["The spectrum is that of independent particles, without local fields or spin–orbit coupling. The free electrons' damping isn't calculated, but taken as 0.1 eV. The transitions between bands are smeared by 0.1 eV, and their lifetimes, which would smooth peaks and dips, are left out.", "A reflectance is a flat surface's at normal incidence, and the colour is that of its mirror reflection in daylight. They and ε are means over polarisations. The film is free-standing and has that mean ε, and the sunlight is AM1.5G. The sphere is far smaller than the wavelength, and a value for a range is a mean over photon energy.", "The lowest plasmon is taken as the first energy at which ε₁ rises through zero with an ε₂ under 2, or under 5 if that zero is sharp."], "values": {"unscreened_plasma_energy_of_free_electrons_eV": 2.9, "least_unscreened_plasma_energy_over_polarisations_eV": 1.84, "polarisation_of_plasmon_and_onset": "across c", "lowest_plasmon_eV": null, "interband_onset_eV": null, "reflectance_percent": {"450 nm": 61, "550 nm": 61, "633 nm": 65, "650 nm": 65}, "permittivity_at_633_nm": {"ε1": -6.8, "ε2": 34}, "interband_ε2": {"0.5 eV": 52, "0.75 eV": 49, "1 eV": 44, "1.25 eV": 46, "1.5 eV": 41, "2 eV": 32, "3 eV": 18, "5 eV": 5.6}, "plasmonic_quality_−ε1/ε2_at_633_nm": 0.2, "colour_CIELAB": {"L*": 83, "a*": 3, "b*": 1, "C*": 3}, "sunlight_absorbed_by_an_opaque_piece_percent": 37, "daylight_through_a_10_nm_film_percent": 16, "width_of_hyperbolic_range_eV": 0.0, "absorption_of_a_small_sphere_in_water_um2_per_um3": {"400 to 700 nm": 11, "700 to 1350 nm": 3.1}, "mean_interband_ε2_from_800_to_2500_nm": 46}, "structure": {"cell": {"a": 3.876, "c": 15.573}, "sites": [["W", "1a", 0, 0, 0], ["Pd", "1c", 0.5, 0.5, 0], ["Pd", "1d", 0.5, 0.5, 0.5], ["Pd", "2h", 0.5, 0.5, 0.2482], ["Pd", "4i", 0, 0.5, 0.1221], ["Pd", "4i", 0, 0.5, 0.3754], ["Al", "1b", 0, 0, 0.5], ["Al", "2g", 0, 0, 0.2607]], "relaxed_in": "r²SCAN", "starting_structure": "a calculated one from the Alexandria database"}, "ground_state": {"method": "r²SCAN", "program": "dft", "energy_above_hull_meV_per_atom": 37, "magnetic_order": "none"}, "notes_on_the_results": {"notes": ["The free electrons' plasma energy is 2.90 eV (3.3 across c and 1.8 along c). The plasmon is given for light polarised across c, where the crystal conducts best. That polarisation's ε₁ first rises through zero at 0.59 eV, but with an ε₂ of 56 that is too damped to count as a plasmon. That polarisation has no plasmon up to 24 eV.", "For light polarised across c, the ε₂ of the transitions between bands is already over 1 at 0.3 eV, the lowest energy that is looked at, so no onset is given.", "At 633 nm, depending on the polarisation, it reflects 66% across c and 63% along c, a contrast of 3 points.", "The absorption of a small sphere of it in water has no strong, clear peak between 0.5 and 5 eV, but rises to 91 μm² per μm³ by 5 eV. The sphere's plasmon needs ε₁ near −3.5 and a small ε₂.", "From 0.3 eV, the lowest energy that is looked at, to 0.58 eV, ε₁ is negative for one polarisation and positive for another, and that is the widest of several such stretches. But to count as hyperbolic it has to be larger in size than ε₂ in both, and no such range is 0.05 eV wide. Within that stretch it comes nearest at 0.31 eV, where ε is −46 + 98i across c and 22 + 50i along c."]}, "run_times": {"this_property": ["r²SCAN single point with independent-particle optics (16 atoms, 256 k-points, 128-point k-mesh for the optics, 258 bands, k·p interpolation between the k-points): 4.1 min on 4 vCPUs (AMD EPYC)."]}}